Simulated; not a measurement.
{"formula": "Sr3FeTa2O9", "space_group": "C2/m", "property": "orbital make-up of the electronic states", "method": {"name": "r²SCAN+U (U = 2.5 eV on Fe), with Löwdin's projections of the states", "program": "our DFT code", "known_error": "In our tests on eleven compounds of Cr to Ni, VASP's U, which acts on other orbitals than our DFT code's, gave the d states 1 to 9 points more of the valence edge, in one made the lowest empty state another band's, and moved the d states' centre up by up to 0.4 eV and the anion's p down by up to 0.6 in the five where those were compared, while another choice of orbitals often changes a share by 10 to 60% of itself."}, "notes": ["Our DFT code projects the states on free atoms' orbitals, made orthogonal by Löwdin's method, and our own script averages over energy, so counts and shares are approximate.", "A shell's centre is the mean energy of the middle 80% of its filled states, over all its element's atoms, and its marks are the means around their 10% and 90% points. Its count includes its share of the bonds, so a formally empty shell has one too.", "What a shell has below the lowest energy that is counted, as in the 2s bands of N, O and F, is left out, so its count can be short.", "Energies are from the valence-band top, and states are counted down to −12 eV. A shell may have gaps between its marks, so its centre is a mean and needn't be a level. Weight in a distant band can pull a mark far out, and the centre too.", "The U lowers the filled states of the shell that it acts on and raises the empty ones, so these figures depend on its size.", "The shares of the highest filled and the lowest empty state are means over any states that are degenerate with them. Those within 0.3 eV can differ, since a flatter band nearby can outweigh that state.", "The rest of the states lies in shells that aren't named, such as most elements' outer s, or in no orbital, as between the atoms. Most metals' empty p shells aren't projected on, so their neighbours' counts and shares take in part of that weight.", "The empty d shell of Sr is projected on for the shares, and not for the counts.", "The d shell of Sr is wide enough to take in part of the neighbours' states, so its weight in the filled states can be too high.", "These states are calculated without spin–orbit coupling, which would split Ta 5d.", "The remaining notes are on the crystal's structure and ground state.", "In our tests on oxides, the gap in r²SCAN with a U missed measured ones by 0.5 eV on average, and was about as often too wide as too narrow.", "r²SCAN+U can choose the wrong magnetic order, or give one to a crystal that really has none.", "With a U, an order of the d orbitals can distort a crystal far more than it really does."], "caution": "The crystal's structure or ground state is in some doubt; see the notes after the results.", "structure": {"cell": {"a": 9.892, "b": 5.64, "c": 7.03, "beta": 90.3}, "sites": [["Sr", "2a", 0, 0, 0], ["Sr", "4i", 0.3353, 0, 0.6606], ["Fe", "2c", 0, 0, 0.5], ["Ta", "4i", 0.3347, 0, 0.1755], ["O", "2b", 0, 0.5, 0], ["O", "4e", 0.25, 0.25, 0], ["O", "4i", 0.1771, 0, 0.3313], ["O", "8j", 0.0804, 0.2533, 0.68]], "relaxed_in": "r²SCAN+U (U = 2.5 eV on Fe)", "starting_structure": "a calculated one from the Alexandria database"}, "values": {"filled_shells": {"Fe 3d": {"electrons_per_atom": 6.1, "centre_eV": -3.59, "lower_mark_eV": -6.5, "upper_mark_eV": -0.5}, "Ta 5d": {"electrons_per_atom": 2.4, "centre_eV": -5.96, "lower_mark_eV": -7.1, "upper_mark_eV": -4.3}, "O 2p": {"electrons_per_atom": 5.1, "centre_eV": -4.48, "lower_mark_eV": -6.7, "upper_mark_eV": -2.8}}, "shares_within_0.3_eV_of_the_valence_band_top_percent": {"Fe 3d": 84, "O 2p": 10, "Ta 5d": 4, "Sr 4d": 1, "the rest": 1}, "shares_within_0.3_eV_of_the_conduction_band_bottom_percent": {"Ta 5d": 62, "Fe 3d": 12, "O 2p": 12, "Sr 4d": 9, "the rest": 4}, "shares_of_the_highest_filled_state_percent": {"Fe 3d": 85, "O 2p": 11, "Ta 5d": 1, "Sr 4d": 1, "the rest": 1}, "shares_of_the_lowest_empty_state_percent": {"Ta 5d": 63, "Fe 3d": 11, "O 2p": 10, "Sr 4d": 9, "the rest": 6}}, "ground_state": {"method": "r²SCAN+U", "program": "our DFT code", "energy_above_hull_meV_per_atom": 5, "magnetic_order": "antiferromagnetic"}, "notes_on_the_results": {"notes": ["The remaining notes are on the crystal's structure and ground state.", "The crystal's relaxation began in space group P-3m1 with 15 atoms in the primitive cell, and didn't keep that symmetry.", "The lowest calculated mixture of competing phases rests on the fitted energy of Fe, with which that metal's compounds are usually off by 0.1 eV for each of its atoms, and seldom by over 0.3. Alloys and other metal-rich compounds of Fe are left out in r²SCAN+U, and one of them might lower the mixture.", "The electrons with a U may settle in several states, and this is the lowest that a search found in this cell."]}, "run_times": {"this_property": ["Our DFT code, r²SCAN+U single point with density of states, 2 runs (30 atoms, 60 k-points, 480-point k-mesh for the density of states, spin-polarised): 3.8 to 4.8 min each on 16 vCPUs (AMD EPYC).", "Of these, the runs added for the analysis of the shells (methods run: r²SCAN+U) used 76 vCPU-minutes.", "Of these, the runs added for the analysis of the band edges (methods run: r²SCAN+U) used 60 vCPU-minutes.", "A calculation may also rest on runs that weren't added for it."]}}